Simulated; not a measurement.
{"fragment": "WO(C2H5)Cl3", "formula": "WC2H5OCl3", "face": "W(110)", "about": "Part of a network of reactions for the thermal atomic layer deposition of W on itself. The slab was cut from the crystal at rev-vdW-DF2's lattice (a = 3.172 Å), and is 6.7 Å thick, with its lowest 50% of atoms held. In rev-vdW-DF2's tests of this slab with Cl, CO and an adatom, a finer k-mesh than the energies' moved an energy of adsorption by up to 0.04 eV (2.1%), a wider cell (where the site was the same) by 0.010 eV (0.5%), and more held layers by 0.02 eV (0.8%), where the percentages are of those energies' mean size.", "method": "Plane-wave PAW DFT. rev-vdW-DF2 made the structures and vibrations, from starts that learned potentials proposed, and r²SCAN+rVV10, optB88-vdW and RPBE are single points on those structures. optB88-vdW is close kin to rev-vdW-DF2, so their agreement shows little, and RPBE has no dispersion, so it binds large fragments too weakly. A star marks what is adsorbed. Each fragment is alone in its cell on a clean face, where a film that grows is crowded and rough. Energies are electronic, with no zero-point energy unless they say so. The slab is W64, with its lowest 32 atoms held, in a cell of 1.14 nm² by 25 Å, with a dipole correction. Its k-mesh is 3×3 for structures and 3×3 for energies, which are extrapolated from a Gaussian smearing of 0.2 eV. Each energy had a search for lower electronic states. rev-vdW-DF2's also tested for a magnet, and the other methods have spin only where it found one. Free molecules and solids were relaxed in rev-vdW-DF2 too, in cells and meshes of their own, and each method has one cutoff for them and the slab. Atoms count as bonded within 1.22 times the sum of their covalent radii plus 0.1 Å, and hollows of different stacking aren't told apart. Wavenumbers are with the slab held still, so by the reduced mass the stretch of a bond to one of its atoms is too low, by up to about half where that atom is much the lighter.", "search": "The learned potential PET-MAD relaxed 112 starts, which were made by docking it at random sites. It then tried 96 changes to the lowest. Another learned potential relaxed 144 more starts. DFT relaxed 6 of the proposed structures.", "known_errors": ["Against 9 binding energies of H, O and small molecules on Ru, Rh and Ir, derived from measurements, the mean absolute error was 0.33 eV (29% of the mean size) in rev-vdW-DF2, 0.49 (43%) in r²SCAN+rVV10, 0.33 (29%) in optB88-vdW and 0.29 (25%) in RPBE. In rev-vdW-DF2, all of them were too strong. RPBE's error is mostly that of NH₃ and two alkanes, which it binds too weakly or not at all. In rev-vdW-DF2, 7 differences between them of over 0.2 eV (0.61 on average) were 25% off, and 100% had the right sign. So rev-vdW-DF2 missed our pass mark (0.2 eV and 25%, with differences under 50% off and 85% right in sign). Trends between faces are barely tested. No measured case had a halogen, a precursor or a large ligand, or was on Mo or a compound.", "In all 26 whole reactions that were checked against tabulated enthalpies (of metal halides, carbonyls and RuO₄), all four methods put the way from the gaseous precursor to the film too far uphill, by a mean 1.6 to 1.9 eV a molecule (47% to 57% of the mean size). Their spread doesn't show this error, and how it's shared among the steps is unknown.", "A random 75 early fragments were searched again, about three times as hard and from another seed. In rev-vdW-DF2 that found a state over 0.1 eV lower (3% of a mean formation energy) in 6 of them, by at most 0.8 eV. The larger ones among them had had about 50 to 65 starts on PET-MAD, where later ones have 112."], "first_starts_that_became_something_else_on_PET-MAD": {"WO(C2H5)Cl* + 2 Cl*": 43, "WO(C2H5)Cl2* + Cl*": 39, "W(C2H5)Cl* + 2 Cl* + O*": 4, "WO(C2H5)* + 3 Cl*": 4, "others": 6}, "formation_energy_eV": {"reaction": "W(solid) + 2 CH4(g) + 3 HCl(g) + H2O(g) → WO(C2H5)Cl3* + 4 H2(g)", "rev-vdW-DF2": -3.9, "r²SCAN+rVV10": -4.3, "optB88-vdW": -4.11, "RPBE": -1.28, "range": "3.02 eV, 89% of their mean size (0.40 eV without RPBE)", "signs": "agree"}, "in_rev-vdW-DF2": {"bonded": "W to 4 W; C to 1 W; H to 1 W; Cl to 2 W (×2); O to 3 W", "bonds_to_the_slab_Å": {"W1–W(s)": [2.57, 2.69, 2.9, 3.1], "C2–W(s)": [2.54], "H3–W(s)": [1.96], "Cl9–W(s)": [2.6, 2.68], "Cl11–W(s)": [2.55, 2.71], "O12–W(s)": [2.09, 2.1, 2.15]}, "own_bonds_Å": {"W1–C2": 2.14, "C2–H3": 1.2, "C2–C5": 1.53, "W1–Cl9": 2.6, "W1–Cl10": 2.36, "W1–Cl11": 2.62, "W1–O12": 2.35}, "bader_charge_e": -2.02, "bader_charges_e": {"W1": 1.19, "C2": -0.4, "C5": 0.03, "Cl9": -0.54, "Cl10": -0.56, "Cl11": -0.56, "O12": -1.13}, "work_function_eV": {"clean": 5.02, "with_it": 5.21}, "d_band_centre_of_the_bonded_atoms_when_clean_eV": 0.0, "largest_move_of_a_slab_atom_Å": 0.14, "wavenumbers_cm-1": "46 52 78 80 101 120 123 131 145 149 171 214 230 234 248 300 322 335 362 455 480 576 904 969 1000 1115 1213 1338 1396 1420 1491 1938 2846 2920 2943 2997", "structure_Å": "W1 0.00 0.00 2.05; C2 -1.27 1.63 2.63; H3 -2.08 2.12 1.90; H4 -1.98 1.16 3.34; C5 -0.63 2.85 3.28; H6 -0.07 2.56 4.19; H7 0.10 3.34 2.60; H8 -1.38 3.60 3.57; Cl9 -2.19 -1.39 2.27; Cl10 0.46 -0.72 4.25; Cl11 2.25 1.32 2.29; O12 0.56 -2.16 1.30; W(s) 1.99 -1.27 0.05; W(s) 1.07 1.41 0.03; W(s) -0.84 -1.23 -0.04; W(s) -1.64 1.43 0.12; W(s) -3.54 -1.18 0.06; W(s) 3.81 1.33 0.06; W(s) 0.17 -3.82 0.07"}, "doubts": ["Some of these results are doubtful; see the notes after them."], "notes_on_the_results": {"doubts": ["In DFT 5 of its 6 starts didn't stay whole, and the lowest of those became WO(C2H5)Cl* + 2 Cl*, so this minimum may be a high and short-lived one, whose energy is no guide to how strongly the face binds it."]}, "run_times": ["a search for a fragment's poses with the learned potential PET-MAD (76 atoms): 425 s on 16 vCPUs (AMD EPYC).", "relaxations with a learned potential, and not DFT (76 atoms): 27 s on one shared H100.", "rev-vdW-DF2 relaxation of a slab, 7 runs (64 to 76 atoms): 78 to 4,442 s each on 16 vCPUs (AMD EPYC, Intel Xeon).", "rev-vdW-DF2 single point on a slab, with a search for lower electronic states, 3 runs (64 to 76 atoms): 122 to 322 s each on 16 vCPUs (AMD EPYC, Intel Xeon).", "r²SCAN+rVV10 single point on a slab, with a search for lower electronic states, 2 runs (64 to 76 atoms): 151 to 343 s each on 16 vCPUs (AMD EPYC, Intel Xeon).", "optB88-vdW single point on a slab, with a search for lower electronic states, 2 runs (64 to 76 atoms): 45 to 50 s each on 16 vCPUs (AMD EPYC).", "RPBE single point on a slab, with a search for lower electronic states, 2 runs (64 to 76 atoms): 29 to 104 s each on 16 vCPUs (AMD EPYC).", "rev-vdW-DF2 force constants of an adsorbate by finite differences in the DFT code, 2 runs (76 atoms): 2,301 to 3,285 s each on 16 vCPUs (Intel Xeon)."]}